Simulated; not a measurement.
{"formula": "La4Pd12Au", "space_group": "Im-3m", "property": "plasma frequency and Fermi velocity", "method": {"name": "r²SCAN", "program": "The DFT code and BoltzTraP2 26.3.1", "known_error": "In our tests on 28 metals, its plasma frequencies missed the measured ones by 13% in the median and were mostly too high, most of all in the magnets Fe and FeSn, at 1.7 and 2.6 times the measured."}, "notes": ["BoltzTraP2 interpolated the bands from 413 irreducible k-points. The sums over the Fermi surface are at 300 K, without spin–orbit coupling. The plasma frequency is Drude's, unscreened. All electrons are taken to have one mean free path λ, which isn't calculated. Correlations that make electrons heavier are left out."], "values": {"plasma_frequency_eV": 3.58, "rms_fermi_velocity_1e5_m_per_s": 6.66, "resistivity_times_mean_free_path_1e-16_ohm_m2": 26.4}, "structure": {"cell": {"a": 8.662}, "sites": [["La", "8c", 0.25, 0.25, 0.25], ["Pd", "12d", 0.25, 0, 0.5], ["Pd", "12e", 0.3048, 0, 0], ["Au", "2a", 0, 0, 0]], "relaxed_in": "r²SCAN", "starting_structure": "a calculated one from the Alexandria database"}, "ground_state": {"method": "r²SCAN", "program": "dft", "energy_above_hull_meV_per_atom": 0, "magnetic_order": "none"}, "notes_on_the_results": {"notes": ["On their own k-mesh, these sums have 0.21 states per eV and atom at the Fermi level."]}, "run_times": {"this_property": ["r²SCAN single point with band energies (17 atoms, 6×6×6 k-mesh, bands at 16 k-points): 22 s on 4 vCPUs (AMD EPYC).", "r²SCAN single point with band energies, 8 runs (17 atoms, 6×6×6 k-mesh): from 10 s (bands at 35 k-points) to 44 s (bands at 413 k-points) on 16 vCPUs, summing to 4.3 min.", "BoltzTraP2, band interpolation and Boltzmann transport, 5 runs (17 atoms, 4 bands): from 4 s (16 irreducible k-points) to 6 s (413 irreducible k-points) on 4 vCPUs (Intel Xeon), summing to 25 s.", "Together these used 72 vCPU-minutes."]}}